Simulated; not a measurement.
{"formula": "Ti3Ru4In", "space_group": "R-3m", "property": "electric field gradients and quadrupole couplings", "method": {"name": "r²SCAN", "program": "dft", "known_error": "In our tests on 74 crystals, 83 quadrupole couplings of various elements lay typically 10% from the measured ones, and within 25% four times in five, though small ones can be far off."}, "notes": ["The gradients are for atoms at rest. Vzz is the tensor's principal value of largest size. A coupling is the size of eQVzz/h, for the isotope's tabulated quadrupole moment Q (Stone, IAEA, INDC(NDS)-0833, 2021). A site's number counts its element's sites in the structure's order.", "Spin–orbit coupling is left out, which can move the gradients at and beside In. In our tests it moved some heavy elements' by next to nothing, and Bi's in Bi₂Se₃ by over half."], "caution": "Some of these results are doubtful; see the notes after them.", "values": {"sites": {"Ti1": {"Vzz_1e21_V_per_m2": 0.01}, "Ti2": {"Vzz_1e21_V_per_m2": 0.6, "asymmetry": 0.0, "isotope": "49Ti", "quadrupole_coupling_size_MHz": 3.55, "highest_NQR_line_MHz": 0.762}, "Ru1": {"Vzz_1e21_V_per_m2": 4.76, "asymmetry": 0.0, "isotope": "101Ru", "quadrupole_coupling_size_MHz": 52.9, "highest_NQR_line_MHz": 15.9}, "Ru2": {"Vzz_1e21_V_per_m2": 0.27, "asymmetry": 0.0, "isotope": "101Ru", "quadrupole_coupling_size_MHz": 3.02, "highest_NQR_line_MHz": 0.906}, "In": {"Vzz_1e21_V_per_m2": 1.88, "asymmetry": 0.0, "Vzz_axis": "along c (towards a neighbouring Ru)", "isotope": "115In", "quadrupole_coupling_size_MHz": 35.1, "highest_NQR_line_MHz": 5.85}}}, "structure": {"cell": {"a": 4.389, "c": 21.412}, "sites": [["Ti", "3a", 0, 0, 0], ["Ti", "6c", 0, 0, 0.2486], ["Ru", "6c", 0, 0, 0.119], ["Ru", "6c", 0, 0, 0.3715], ["In", "3b", 0, 0, 0.5]], "relaxed_in": "r²SCAN", "starting_structure": "a guess, made by putting other elements into another crystal's structure, and relaxing or resizing it with learned potentials"}, "ground_state": {"method": "r²SCAN", "program": "dft", "energy_above_hull_meV_per_atom": 9, "magnetic_order": "none"}, "notes_on_the_results": {"notes": ["By Löwdin's projections, In's p orbital along the axis of Vzz holds 0.82 electrons, and the two across it 0.85 each on average. These counts move charge from anions to cations, so they compare only between sites with like neighbours, and to about 0.03 electron. In our tests an imbalance of under 0.2 electron followed the gradient poorly.", "At Ti1, Ti2, Ru1 and Ru2, a coarser mesh of k-points may change the gradient by up to a quarter, or by 0.04 × 10²¹ V/m² where it is small.", "At Ti1 the asymmetry comes out as 0.00, and 49Ti's coupling and highest NQR line as 0.071 and 0.015 MHz. Only Vzz is given as a value, and it shows only that the gradient is near zero, since in a metal so small a one may be mostly the k-mesh's noise."]}, "run_times": {"this_property": ["r²SCAN single point with electric field gradients, 2 runs (8 atoms): 10 s (1,728 k-points) and 15 s (4,000 k-points) on 16 vCPUs (AMD EPYC).", "r²SCAN single point (8 atoms, 864 k-points): 19 s on 4 vCPUs (AMD EPYC).", "Together these used 7.9 vCPU-minutes."]}}